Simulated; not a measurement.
{"formula": "Y2ZrSi2", "space_group": "P4/mbm", "property": "Bader charges", "method": {"name": "r²SCAN, with Bader's analysis of the density", "program": "our DFT code", "known_error": "In our tests on over 100 crystals, our DFT code's and VASP's mean charges of an element differed by 0.01 e in the median, and by about 0.3 e at most, in perchlorates, where our DFT code's match a calculation with all the electrons."}, "notes": ["A Bader charge is not an oxidation state: in a salt it's usually smaller, and in an alloy it also counts how the atoms share the space.", "Our own script averages the atoms' charges, and gives any maximum of the density on a bond between two like atoms of a non-metal or metalloid to those atoms.", "Electrons between the atoms, as in an electride, count as an atom's unless the density has a maximum there.", "The remaining notes are on the crystal's structure and ground state.", "r²SCAN can give a metal moments that are too large, or that the real one lacks, and can choose the wrong order."], "structure": {"cell": {"a": 7.293, "c": 4.203}, "sites": [["Y", "4g", 0.1783, 0.6783, 0], ["Zr", "2b", 0, 0, 0.5], ["Si", "4h", 0.3813, 0.8813, 0.5]], "relaxed_in": "r²SCAN", "starting_structure": "a calculated one from the Alexandria database"}, "values": {"mean_charges_e": {"Y": 1.51, "Zr": 0.54, "Si": -1.78}, "mean_basin_volumes_Å3": {"Y": 16.6, "Zr": 23.6, "Si": 27.5}}, "ground_state": {"method": "r²SCAN", "program": "our DFT code", "energy_above_hull_meV_per_atom": 83, "magnetic_order": "antiferromagnetic"}, "run_times": {"this_property": ["Our DFT code, r²SCAN single point with Bader charges (20 atoms, 192 k-points, spin-polarised): 26 s on 16 vCPUs (Intel Xeon)."]}}